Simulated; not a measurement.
{"formula": "Hf3Ti3Al2", "space_group": "Pmmm", "property": "electric field gradients and quadrupole couplings", "method": {"name": "r²SCAN", "program": "dft", "known_error": "In our tests on 74 crystals, none a known magnet or with a U, 83 quadrupole couplings lay typically 10% from the measured ones, but small ones can be far off, and in four salts with nearly degenerate d orbitals Fe's Mössbauer splittings were mostly 1.6 to 3 times too large."}, "notes": ["The gradients are for atoms at rest. Vzz is the tensor's principal value of largest size. A coupling is the size of eQVzz/h, for the isotope's tabulated quadrupole moment Q (Stone, IAEA, INDC(NDS)-0833, 2021). A site's number counts its element's sites in the structure's order.", "Spin–orbit coupling is left out, which can move the gradients at and beside Hf. In our tests it moved some heavy elements' by next to nothing, and Bi's in Bi₂Se₃ by over half.", "The gradients are those of the magnetic state, whose order, uneven filling of the orbitals or slight distortion can give a site a gradient or an asymmetry that the structure's symmetry forbids. Where it makes a site's atoms differ, the largest is given. An NQR line leaves out the hyperfine field of that order, which would split it."], "caution": "The crystal's structure or ground state is in some doubt; see the notes after the results.", "structure": {"cell": {"a": 4.22, "b": 4.204, "c": 8.316}, "sites": [["Hf", "1a", 0, 0, 0], ["Hf", "1c", 0, 0, 0.5], ["Hf", "1f", 0.5, 0.5, 0], ["Ti", "1h", 0.5, 0.5, 0.5], ["Ti", "2r", 0, 0.5, 0.2554], ["Al", "2s", 0.5, 0, 0.2543]], "relaxed_in": "r²SCAN", "starting_structure": "a calculated one from the Alexandria database"}, "values": {"sites": {"Hf1": {"Vzz_1e21_V_per_m2": -2.55, "asymmetry": 0.7, "isotope": "177Hf", "quadrupole_coupling_size_MHz": 208, "highest_NQR_line_MHz": 42.3}, "Hf2": {"Vzz_1e21_V_per_m2": -5.75, "asymmetry": 0.55, "isotope": "177Hf", "quadrupole_coupling_size_MHz": 468, "highest_NQR_line_MHz": 97.2}, "Hf3": {"Vzz_1e21_V_per_m2": 1.3, "asymmetry": 0.58, "isotope": "177Hf", "quadrupole_coupling_size_MHz": 106, "highest_NQR_line_MHz": 21.9}, "Ti1": {"Vzz_1e21_V_per_m2": -3.17, "asymmetry": 0.27, "isotope": "49Ti", "quadrupole_coupling_size_MHz": 19.0, "highest_NQR_line_MHz": 4.03}, "Ti2": {"Vzz_1e21_V_per_m2": -2.74, "asymmetry": 0.18, "isotope": "49Ti", "quadrupole_coupling_size_MHz": 16.4, "highest_NQR_line_MHz": 3.49}, "Al": {"Vzz_1e21_V_per_m2": -0.3, "asymmetry": 0.49, "Vzz_axis": "along c", "isotope": "27Al", "quadrupole_coupling_size_MHz": 1.07, "highest_NQR_line_MHz": 0.307}}}, "ground_state": {"method": "r²SCAN", "program": "dft", "energy_above_hull_meV_per_atom": 40, "magnetic_order": "antiferromagnetic"}, "notes_on_the_results": {"notes": ["By Löwdin's projections, Al's p orbital along the axis of Vzz holds 0.87 electrons, and the two across it 0.88 each on average. These counts move charge from anions to cations, so they compare only between sites with like neighbours, and to about 0.03 electron. In our tests an imbalance of under 0.2 electron followed the gradient poorly.", "At Hf1, Hf2, Hf3, Ti1 and Ti2, a coarser mesh of k-points may change the gradient by up to a quarter, or by 0.04 × 10²¹ V/m² where it is small.", "The remaining notes are on the crystal's structure and ground state.", "Only some starts reach its moments, and DFT often gives such a metal moments that the real one lacks, so this one's may not be real."]}, "run_times": {"this_property": ["r²SCAN single point with electric field gradients, 2 runs (16 atoms, spin-polarised): 95 s (300 k-points) and 2.5 min (648 k-points) on 16 vCPUs (Intel Xeon).", "r²SCAN single point (16 atoms, 300 k-points, spin-polarised): 2.1 min on 16 vCPUs (Intel Xeon).", "Together these used 99 vCPU-minutes."]}}